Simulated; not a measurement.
{"formula": "Tl3MoCl7", "space_group": "Cm", "property": "effective masses", "method": {"name": "r²SCAN+U+rVV10 without spin–orbit coupling or phonons, as the bare bands' conductivity masses, averaged over each edge's carriers at 300 K", "program": "The DFT code and BoltzTraP2 26.3.1", "known_error": "We have no test on magnets, whose masses depend strongly on the functional and the U."}, "notes": ["A carrier's mass is the harmonic mean over directions.", "The distance to the next band is the least at one k-point, among the states within 0.1 eV of the edge.", "Spin–orbit coupling on its heavy atoms can change the masses markedly.", "The moments are held in their order, which a real crystal may have lost at 300 K. Another order, even of nearly the same energy, can halve or double a heavy mass.", "Values are capped at 50 mₑ. A heavier mass is only rough, and the interpolation's noise can make it far too light.", "These masses can depend strongly on the U, and with the same U two codes differed by a quarter in one of our tests. Real carriers in such a crystal may hop as small polarons, which are left out.", "The remaining notes are on the crystal's structure and ground state.", "r²SCAN+U+rVV10 can choose the wrong magnetic order, or give one to a crystal that really has none."], "caution": "Some of these results are doubtful; see the notes after them.", "values": {"electron_mass_mₑ": 1.8, "electron_masses_by_direction_mₑ": {"along b": 0.59, "at 7° from a": "over 50", "at 7° from the normal to the ab plane": "over 50"}, "electron_density_of_states_mass_mₑ": 6.4, "effective_density_of_conduction_states_at_300_K_per_cm3": 4.1e+20, "distance_to_the_next_conduction_band_of_its_spin_eV": 1.37, "hole_mass_mₑ": 1.8, "hole_masses_by_direction_mₑ": {"along b": 0.97, "at 9° from c": 2.0, "at 9° from the normal to the bc plane": 7.7}, "hole_density_of_states_mass_mₑ": 2.0, "effective_density_of_valence_states_at_300_K_per_cm3": 7e+19, "distance_to_the_next_valence_band_of_its_spin_eV": 0.08}, "structure": {"cell": {"a": 10.818, "b": 9.017, "c": 8.213, "beta": 124.11}, "sites": [["Tl", "2a", 0, 0, 0], ["Tl", "4b", 0.0084, 0.2956, 0.5444], ["Mo", "2a", 0.5014, 0, 0.0356], ["Cl", "2a", 0.3285, 0, 0.1356], ["Cl", "2a", 0.6796, 0, 0.942], ["Cl", "2a", 0.9721, 0, 0.6279], ["Cl", "4b", 0.1388, 0.3069, 0.2635], ["Cl", "4b", 0.3549, 0.184, 0.7873]], "relaxed_in": "r²SCAN+U+rVV10 (U = 2.7 eV on Mo)", "starting_structure": "a calculated one from the Alexandria database"}, "ground_state": {"method": "r²SCAN+U+rVV10", "program": "dft", "energy_above_hull_meV_per_atom": 81, "magnetic_order": "antiferromagnetic"}, "notes_on_the_results": {"notes": ["Electrons: 0.59 mₑ along b, 180 at 7° from a and 340 at 7° from the normal to the ab plane, with a harmonic mean of 1.75. Their density-of-states mass, with all bands and valleys, is 6.41 mₑ. At the edge's own wavevector, the next band of its spin lies 1.41 eV higher. Among the states within 0.1 eV of the edge, that vertical distance falls to about 1.37 eV.", "The gap of these bands, 0.67 eV, is well under HSE06's, 1.18, so their edges may be other states than the real ones, or have other shapes.", "The magnetic cell is twice as large as the crystal's primitive cell. That folds the bands, so the next band can be the same one, brought from another wavevector.", "The remaining notes are on the crystal's structure and ground state.", "The crystal's relaxation moved far from the starting structure.", "The gap in r²SCAN+U+rVV10 may be too narrow, but a U on Mo or W can also open a gap in a crystal that is really a metal."]}, "run_times": {"this_property": ["r²SCAN+U+rVV10 single point with band energies, 6 runs (22 atoms, 64 k-points, spin-polarised): from 30 s (bands at 1 k-point) to 5.8 min (bands at 320 k-points) on 16 vCPUs (Intel Xeon), summing to 20 min.", "BoltzTraP2, band interpolation and Boltzmann transport (22 atoms, 10 bands, 474 irreducible k-points): 6 s on 4 vCPUs (Intel Xeon).", "Together these used 5.2 vCPU-hours."]}}